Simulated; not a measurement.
{"formula": "LiCl·H2O", "space_group": "Cmcm", "property": "point defect", "of": {"defect": "Cl vacancy"}, "method": {"name": "r²SCAN supercell at one k-point, searched from several starting structures in PBEsol, corrected for its size, and set against HSE06's band edges", "program": "VASP 6.6.1, with our DFT code for the band edges and the permittivity, and pydefect 0.10.1 for the correction", "known_error": "Seven anion vacancies' levels were 0.6 eV from measured ones on average; formation energies were 0.5 eV off for Schottky and Frenkel pairs, nearly all in halides, and a like calculation of neutral oxygen vacancies was 0.8 eV off."}, "notes": ["Charges from +1 to −1 were calculated, in a supercell of 80 atoms whose images lie 10.7 Å apart. There, at one mean-value k-point, away from Γ, VASP relaxed eight defect structures with PBEsol, and then, with r²SCAN, the best at each charge that the defect held. A relaxation stops, often at its first step in the second functional, once it is predicted to gain under 4 meV more in the first or 8 meV in the second, and that gain is counted. One that runs out of steps may have up to 50 meV left. The size correction (after Kumagai and Oba) uses a static permittivity of 8.6 to 9.5 by axis.", "The remaining notes are on the crystal's structure and ground state.", "The gap in r²SCAN is typically 20 to 30% too narrow, by our tests."], "caution": "Some of these results are doubtful; see the notes after them.", "structure": {"cell": {"a": 7.592, "b": 7.681, "c": 7.591}, "sites": [["Li", "4a", 0, 0, 0], ["Li", "4c", 0, 0.3197, 0.25], ["O", "8f", 0, 0.2652, 0.507], ["H", "16h", 0.1004, 0.3147, 0.5705], ["Cl", "8g", 0.2389, 0.0248, 0.25]], "relaxed_in": "r²SCAN", "starting_structure": "a measured one from the Crystallography Open Database"}, "values": {"host_band_gap_eV": 6.94, "stable_charges": [1, -1], "transition_levels": [{"charges": "+1/-1", "above_valence_band_eV": 4.43, "below_conduction_band_eV": 2.51}], "formation_energy_with_fermi_level_at_valence_band_top_eV": {"+1": -2.33, "-1": 6.54}, "formation_energy_with_fermi_level_in_mid_gap_eV": 1.15, "growth_for_these_energies": {"favours_the_defect": "most", "chemical_potentials_from_elements_at_0_K_eV": {"Cl": -1.71}, "in_equilibrium_with": ["H₂ gas at 1000 K and 1 bar", "solid LiOH·H₂O from the Materials Project", "solid Li₄(OH)₃Cl from the Materials Project"]}, "opposite_growth": {"chemical_potentials_from_elements_at_0_K_eV": {"Cl": -1.2}, "in_equilibrium_with": ["Cl₂ gas at 1000 K and 1 bar"], "adds_to_formation_energy_eV": 0.51}}, "ground_state": {"method": "r²SCAN", "program": "our DFT code", "energy_above_hull_meV_per_atom": 0, "magnetic_order": "none"}, "notes_on_the_results": {"notes": ["Aligned by the mean electrostatic potential, HSE06's valence-band top lies 0.59 eV below r²SCAN's, and its conduction-band bottom 0.20 eV above r²SCAN's, whose gap is 6.15 eV with the supercell's settings. Unless it is said below, a deep level stays put while those edges move, so its depth changes by that edge's shift.", "The level (+1/−1) takes more than one electron at once (negative U), and there the charge 0 lies 1.03 eV higher.", "At a charge of +1, its 2 nearest H (at first 2.21 Å away) move about 0.15 Å outwards, and its 3 nearest Li (at first 2.53 to 2.63 Å away) move about 0.35 Å outwards. At a charge of −1, one H atom nearby moves 2.6 Å, into the empty site, and then has 1 H at 1.25 Å and 1 Li at 1.93 Å, while 2 other H atoms move 1.5 to 1.7 Å towards the site.", "With the Fermi level at the valence-band top, the formation energy is 3.14 eV at a charge of 0. By these runs that charge is never stable.", "Cl₂, H₂ and O₂ are taken as no richer than at 1000 K and 1 bar, and all else is at 0 K. With the Fermi level less than 2.33 eV above the valence-band top, or less than 0.40 eV below the conduction-band bottom, its energy is below zero, so it would form until it had pushed the Fermi level back.", "Only the nearest neighbours are listed, so longer bonds may be left out. HSE06 often makes so wide a gap too narrow, by a few tenths of an eV or, in the widest, by over 2 eV, so levels may lie further from one edge or both than is given, and one just inside the true gap may be missed. The edges' error also passes into the formation energies of charged states, and of those with a shallow or localised carrier."]}, "run_times": {"this_property": ["Our DFT code, r²SCAN single point (20 atoms, 36 k-points): 7 s on 4 vCPUs (AMD EPYC).", "Our DFT code, HSE06 single point with band energies (20 atoms, 32 k-points, bands at 1 k-point): 22 s on 16 vCPUs (AMD EPYC).", "Our DFT code, r²SCAN single point with band energies (20 atoms, 108 k-points, bands at 4 k-points): 10 s on 4 vCPUs (AMD EPYC).", "Our DFT code, r²SCAN DFPT Γ-point phonons, permittivity and Born charges with their ground state (20 atoms, 36 k-points, further k-points of its own for the field's response): 22 s on 16 vCPUs (AMD EPYC).", "pydefect, finite-size charge corrections, 7 runs: 2 to 3 s each on 4 vCPUs, summing to 15 s.", "Its runs, timed or not, include those on the perfect crystal, and any on an element, but not those behind its hull of competing phases."]}}